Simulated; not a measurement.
{"formula": "NbAlB", "space_group": "Cmcm", "property": "electric field gradients and quadrupole couplings", "method": {"name": "r²SCAN", "program": "dft", "known_error": "In our tests on 74 crystals, 83 quadrupole couplings of various elements lay typically 10% from the measured ones, and within 25% four times in five, though small ones can be far off."}, "notes": ["The gradients are for atoms at rest. Vzz is the tensor's principal value of largest size. A coupling is the size of eQVzz/h, for the isotope's tabulated quadrupole moment Q (Stone, IAEA, INDC(NDS)-0833, 2021)."], "caution": "Some of these results are doubtful; see the notes after them.", "values": {"sites": {"Nb": {"Vzz_1e21_V_per_m2": -5.05, "asymmetry": 0.6, "isotope": "93Nb", "quadrupole_coupling_size_MHz": 39.1, "highest_NQR_line_MHz": 6.32}, "Al": {"Vzz_1e21_V_per_m2": -1.05, "asymmetry": 0.38, "Vzz_axis": "along b (towards a neighbouring B)", "isotope": "27Al", "quadrupole_coupling_size_MHz": 3.73, "highest_NQR_line_MHz": 1.09}, "B": {"Vzz_1e21_V_per_m2": 0.5, "asymmetry": 0.51, "isotope": "11B", "quadrupole_coupling_size_MHz": 0.495, "highest_NQR_line_MHz": 0.258}}}, "structure": {"cell": {"a": 3.33, "b": 14.638, "c": 3.109}, "sites": [["Nb", "4c", 0, 0.0885, 0.25], ["Al", "4c", 0, 0.2992, 0.25], ["B", "4c", 0, 0.4697, 0.25]], "relaxed_in": "r²SCAN", "starting_structure": "a calculated one from the Alexandria database"}, "ground_state": {"method": "r²SCAN", "program": "dft", "energy_above_hull_meV_per_atom": 84, "magnetic_order": "none"}, "notes_on_the_results": {"notes": ["By Löwdin's projections, Al's p orbital along the axis of Vzz holds 0.75 electrons, and the two across it 0.70 each on average. These counts move charge from anions to cations, so they compare only between sites with like neighbours, and to about 0.03 electron. In our tests an imbalance of under 0.2 electron followed the gradient poorly.", "At Nb and B, a coarser mesh of k-points may change the gradient by up to a quarter, or by 0.04 × 10²¹ V/m² where it is small."]}, "run_times": {"this_property": ["r²SCAN single point with electric field gradients (6 atoms, 5,400 k-points): 11 s on 16 vCPUs (Intel Xeon).", "r²SCAN single point with electric field gradients (6 atoms, 2,500 k-points): 22 s on 4 vCPUs (Intel Xeon).", "r²SCAN single point (6 atoms, 1,200 k-points): 13 s on 4 vCPUs (AMD EPYC).", "Together these used 5.3 vCPU-minutes."]}}